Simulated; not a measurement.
{"formula": "AgAlGeO4", "space_group": "I-4", "property": "Seebeck coefficient against doping and temperature", "of": {"carriers": "electrons"}, "method": {"name": "Boltzmann equation at a constant relaxation time, on r²SCAN's bands with spin–orbit coupling", "program": "The DFT code and BoltzTraP2 26.3.1", "known_error": "In our only tests with gaps over 1 eV in r²SCAN, on three oxides and TiCoSb, whose gaps reach 2.2 eV, it fell short of all 14 measured coefficients, typically by a third."}, "notes": ["BoltzTraP2 interpolated the bands from 161 k-points that symmetry leaves distinct, and misses further points near the edges by about 1 meV.", "Each mass is that of one parabolic band with as many electrons and the same conductivity or Seebeck coefficient.", "The values without an axis are for grains of all orientations side by side.", "While one sign of carrier conducts, the coefficient depends on how the relaxation time changes with energy, and not on its length. The second set of values has scattering in proportion to the density of states, which in doped crystals missed measurements by more, nearly always falling short, and sometimes had the wrong sign.", "The highest power factor is sought among the dopings of 10¹⁷ to 10²¹ per cm³ that give the coefficient the carriers' own sign, and leave the Fermi level within 0.5 eV of the gap.", "Doping only moves the Fermi level in the static crystal's bands, which is crude at 10²¹ per cm³. Phonon drag and polarons are left out, and whether the crystal can be so doped or so heated isn't calculated.", "The remaining notes are on the crystal's structure and ground state.", "r²SCAN puts Cu's and Ag's filled d levels too high, so such a compound's gap is typically 0.8 to 1.5 eV too narrow, and can close."], "caution": "Some of these results are doubtful; see the notes after them.", "structure": {"cell": {"a": 5.059, "c": 7.82}, "sites": [["Ag", "2a", 0, 0, 0], ["Al", "2b", 0, 0, 0.5], ["Ge", "2c", 0, 0.5, 0.25], ["O", "8g", 0.1417, 0.2533, 0.3764]], "relaxed_in": "r²SCAN", "starting_structure": "a calculated one from the Alexandria database"}, "values": {"net_doping_per_cm3": [1e+18, 1e+19, 1e+20, 1e+21], "seebeck_coefficient_microvolt_per_K": {"300 K": [-377, -189, -57, null], "600 K": [-468, -273, -106, null], "900 K": [-521, -325, -146, null]}, "seebeck_coefficient_with_scattering_by_density_of_states_microvolt_per_K": {"300 K": [-328, -148, -35, null], "600 K": [-419, -226, -72, null], "900 K": [-471, -276, -104, null]}, "seebeck_coefficient_by_axis_microvolt_per_K": {"a": {"300 K": [-377, -189, -57, null], "600 K": [-468, -273, -106, null], "900 K": [-521, -325, -146, null]}, "c": {"300 K": [-377, -189, -57, null], "600 K": [-467, -273, -106, null], "900 K": [-521, -325, -146, null]}}, "conductivity_over_relaxation_time_1e18_per_ohm_m_s": {"300 K": [0.068, 0.68, 6.4, null], "600 K": [0.066, 0.66, 6.3, null], "900 K": [0.065, 0.64, 6.2, null]}, "conductivity_over_relaxation_time_by_axis_1e18_per_ohm_m_s": {"a": {"300 K": [0.069, 0.68, 6.5, null], "600 K": [0.067, 0.66, 6.4, null], "900 K": [0.065, 0.65, 6.3, null]}, "c": {"300 K": [0.068, 0.67, 6.4, null], "600 K": [0.066, 0.65, 6.3, null], "900 K": [0.064, 0.64, 6.1, null]}}, "fermi_level_above_the_conduction_band_bottom_eV": {"300 K": [-0.05, 0.02, 0.18, null], "600 K": [-0.15, -0.02, 0.17, null], "900 K": [-0.28, -0.09, 0.15, null]}, "conductivity_mass_in_electron_masses": {"300 K": [0.41, 0.42, 0.44, null], "600 K": [0.42, 0.43, 0.44, null], "900 K": [0.44, 0.44, 0.45, null]}, "seebeck_mass_in_electron_masses": {"300 K": [0.4, 0.41, 0.41, null], "600 K": [0.41, 0.41, 0.42, null], "900 K": [0.41, 0.41, 0.42, null]}, "highest_power_factor_over_relaxation_time_1e10_W_per_m_K2_s": {"300 K": 2.6, "600 K": 7.3, "900 K": 13}, "doping_at_that_power_factor_per_cm3": {"300 K": 2e+19, "600 K": 7e+19, "900 K": 1e+20}, "seebeck_coefficient_at_that_power_factor_microvolt_per_K": {"300 K": -130, "600 K": -132, "900 K": -133}, "gap_of_these_bands_eV": 2.1}, "ground_state": {"method": "r²SCAN", "program": "dft", "energy_above_hull_meV_per_atom": 63, "magnetic_order": "none"}, "notes_on_the_results": {"notes": ["The bands have a gap of 2.10 eV, against a gap of 2.17 eV without spin–orbit coupling.", "Within 0.3 eV of their bottom, the conduction bands have minima at Γ (one valley).", "A null Seebeck coefficient at one doping is where the Fermi level would lie over 0.5 eV beyond the gap, which wasn't calculated."]}, "run_times": {"this_property": ["r²SCAN+SOC single point with band energies, 2 runs (7 atoms, 5×5×5 k-mesh): 7 s (bands at 113 k-points) and 9 s (bands at 67 k-points) on 16 vCPUs (AMD EPYC).", "r²SCAN+SOC single point with band energies (7 atoms, 5×5×5 k-mesh, bands at 21 k-points): 25 s on 4 vCPUs (Intel Xeon).", "BoltzTraP2, band interpolation and Boltzmann transport (7 atoms, 10 bands, 161 irreducible k-points): 9 s on 4 vCPUs (AMD EPYC).", "BoltzTraP2, band interpolation and search for valleys (7 atoms, 10 bands, 161 irreducible k-points): 3 s on 4 vCPUs (AMD EPYC).", "Together these used 6.7 vCPU-minutes."]}}